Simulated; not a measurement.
{"formula": "SnN2Se2", "space_group": "C2/m", "property": "electronic permittivity and Born charges", "method": {"name": "HSE06 perturbation theory, with the ions held, on the structure from r²SCAN+rVV10", "program": "dft", "known_error": "In our tests of HSE06 on 19 crystals without moments, the electronic permittivity was typically 2% from the measured one, and at worst 35% too low."}, "notes": ["The indices and the reflectance, at normal incidence, hold well below the gap and above the vibrations, and the polarisability is by Clausius and Mossotti's relation. A single permittivity is a mean over directions, and the single index and the reflectance follow from the mean electronic permittivity. The principal indices are listed lowest first, and the birefringence is their spread.", "Tensors have x along a and y in the plane of a and b, and a Born tensor is that of the atom at its site's listed position, with a row for each direction of the field.", "The structure's stability wasn't tested in HSE06.", "The values leave out spin–orbit coupling."], "caution": "Some of these results are doubtful; see the notes after them.", "values": {"electronic_permittivity": 5.19, "refractive_index": 2.28, "principal_refractive_indices": [1.71, 2.512, 2.515], "birefringence": 0.804, "reflectance_below_the_gap": 0.152, "electronic_polarisability_Å3_per_formula_unit": 17.1, "electronic_permittivity_tensor": [[6.32, 0, -0.05], [0, 6.31, 0], [-0.05, 0, 2.93]], "born_charges_e": [{"site": "Sn", "mean": 3.72, "tensor": [[5.09, 0, -0.02], [0, 5.09, 0], [0, 0, 0.98]]}, {"site": "N", "mean": -0.02, "tensor": [[-0.02, 0, 0.01], [0, -0.01, 0], [0.02, 0, -0.03]]}, {"site": "Se", "mean": -1.84, "tensor": [[-2.52, 0, 0], [0, -2.54, 0], [-0.02, 0, -0.46]]}]}, "structure": {"cell": {"a": 6.612, "b": 3.814, "c": 9.873, "beta": 97.88}, "sites": [["Sn", "2a", 0, 0, 0], ["N", "4i", 0.0544, 0, 0.463], ["Se", "4i", 0.3662, 0, 0.1611]], "relaxed_in": "r²SCAN+rVV10", "starting_structure": "a calculated one from the Alexandria database"}, "ground_state": {"method": "r²SCAN+rVV10", "program": "dft", "energy_above_hull_meV_per_atom": 16, "magnetic_order": "none"}, "notes_on_the_results": {"notes": ["Those differ slightly, which adds to the error of any difference between the runs, and can by itself fail a check.", "The field's k-mesh was a little too coarse. So HSE06's response is corrected by two thirds of the change that r²SCAN shows from that mesh to a converged one, since HSE06's electronic permittivity changed by about that share in our tests. Uncorrected, the mean electronic permittivity is 5.06.", "Light that passes straight through the layers has indices of 2.512 and 2.514, which differ by 0.003.", "Where the gap without exact exchange is narrow or closed, as it is here, HSE06's electronic permittivity can be far off.", "The remaining notes are on the crystal's structure and ground state.", "At its size, the gap in r²SCAN+rVV10 is typically 20 to 40% too narrow, by our tests, and can be under half the real one."]}, "run_times": {"this_property": ["HSE06 single point (5 atoms, 72 k-points): 12 s on 16 vCPUs (AMD EPYC).", "HSE06 DFPT permittivity and Born charges with their ground state (5 atoms, 72 k-points): 10 min on 16 vCPUs (AMD EPYC).", "r²SCAN DFPT permittivity and Born charges with their ground state (5 atoms, 72 k-points): 51 s on 4 vCPUs (AMD EPYC).", "r²SCAN DFPT permittivity and Born charges with their ground state (5 atoms, 192 k-points, 720-point k-mesh for the density and further k-points of its own for the field's response): 48 s on 16 vCPUs (AMD EPYC).", "Together these used 3.1 vCPU-hours."]}}